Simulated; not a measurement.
{"formula": "Co5Ir3", "space_group": "C2/c", "property": "relaxed structure and formation energy", "method": {"name": "r²SCAN", "program": "dft", "known_error": "On magnetic metals in our tests, it missed measured formation enthalpies by 0.08 eV per atom and volumes by 2% on average. Its competing phases and elements may have used one too. Put on one zero, their energies agreed within 0.13 meV per atom in nine of ten, but about one magnetic run in fifty ended in another state."}, "notes": ["A learned potential took the relaxation's first steps, and DFT finished it. No distortion of lower symmetry was looked for, except any that an order of spins or orbitals brings, so the crystal may be unstable against one.", "The values with spin–orbit coupling rest on a further run, with no atom moved and the spins started along c. All the others leave it out.", "The hull is built from a list of measured and predicted phases of these elements, in the same method. Most of those were relaxed by a learned potential and then loosely by DFT, which in a few left the potential's cell as it was.", "In our tests the cohesive energies of 22 transition metals missed by 0.4 eV per atom on average, and a compound carries its elements' errors in proportion.", "The states at the Fermi level are averaged over about 0.1 eV.", "A label such as Co1 counts that element's sites, in the structure's order.", "The formation energy is relative to ferromagnetic fcc Co (lower in r²SCAN than its usual form) and fcc Ir.", "Our list of phases has no other structure of this formula, so none was compared.", "r²SCAN puts the magnetic metals Cr, Fe and Co too low in energy beside many of their compounds, so one that has been made can seem unstable, most of all where that element is among its competing phases. In our tests, the formation energies of CoSb, Co₂P, Zr₂Co, HfCo₂, FeGe, FeSi and Cr₃Si lay about 0.1 to 0.2 eV per atom above measured ones, but those of Pt's alloys with Cr or Fe (CrPt₃, FePt, FePt₃ and Fe₃Pt) lay about as far below.", "r²SCAN can give a metal moments that are too large, or that the real one lacks, and can choose the wrong order."], "structure": {"cell": {"a": 9.819, "b": 9.059, "c": 4.908, "beta": 116.07}, "sites": [["Co", "4e", 0, 0.0421, 0.25], ["Co", "8f", 0.1269, 0.29, 0.4979], ["Co", "8f", 0.2471, 0.0426, 0.7382], ["Ir", "4e", 0, 0.5409, 0.25], ["Ir", "8f", 0.1256, 0.2034, 0.0057]], "relaxed_in": "r²SCAN", "before_relaxation": {"source": "a calculated one from the Alexandria database", "space_group": "C2/c", "cell": {"a": 9.866, "b": 9.064, "c": 4.927, "beta": 115.95}, "sites": [["Co", "4e", 0, 0.0416, 0.25], ["Co", "8f", 0.1261, 0.2893, 0.498], ["Co", "8f", 0.2473, 0.0415, 0.7421], ["Ir", "4e", 0, 0.5407, 0.25], ["Ir", "8f", 0.1259, 0.2043, 0.0053]]}}, "values": {"formation_energy_eV_per_atom": 0.034, "energy_above_hull_meV_per_atom": 34, "cohesive_energy_eV_per_atom": 5.59, "band_gap_eV": 0.0, "states_at_fermi_level_per_eV_per_atom": 0.9, "unenhanced_sommerfeld_coefficient_mJ_per_K2_per_mol_of_atoms": 2.11, "density_g_per_cm3": 14.76, "volume_Å3_per_atom": 12.25, "magnetic_order": "ferromagnetic", "kind_of_order_is_decided_in_this_method": true, "net_moment_μB_per_formula_unit": 10.82, "formation_energy_with_spin_orbit_eV_per_atom": 0.027, "band_gap_with_spin_orbit_eV": 0.0, "states_at_fermi_level_with_spin_orbit_per_eV_per_atom": 0.9, "dimensions_of_bonding": 3, "is_polar": false, "nearest_neighbours_Å": {"Co–Co": 2.52, "Co–Ir": 2.53, "Ir–Ir": 2.56}, "neighbours": {"Co1": "4 Ir (2 at 2.53 and 2 at 2.59 Å) and 8 Co (2 at 2.55, 4 at 2.57 and 2 at 2.60 Å) [anticuboctahedron]", "Co2": "6 Co at 2.52 to 2.65 Å and 6 Ir at 2.53 to 2.62 Å [anticuboctahedron]", "Co3": "7 Co at 2.54 to 2.65 Å and 5 Ir at 2.55 to 2.66 Å [anticuboctahedron]", "Ir1": "4 Ir (2 at 2.56 and 2 at 2.66 Å) and 8 Co at 2.57 to 2.64 Å [anticuboctahedron]", "Ir2": "9 Co at 2.53 to 2.66 Å and 3 Ir (1 at 2.61, 1 at 2.63 and 1 at 2.66 Å) [anticuboctahedron]"}, "lowest_mixture_of_other_formulas": [{"formula": "Co", "share_of_atoms": 0.625}, {"formula": "Ir", "share_of_atoms": 0.375}], "energy_above_that_mixture_meV_per_atom": 34}, "notes_on_the_results": {"notes": ["The relaxed crystal is itself among the listed phases, one from Alexandria."]}, "run_times": {"relaxation_and_ground_state": ["The learned potential PET-OMat, first guess at the structure, which DFT may not use (16 atoms): 8 s on 4 vCPUs (AMD EPYC).", "r²SCAN single point, 10 runs: from 20 s (16 atoms, 45 k-points, spin-polarised) to 8.2 min (32 atoms, 128 k-points, spin-polarised, light settings) on 4 vCPUs, summing to 22 min.", "r²SCAN single point, 8 runs (spin-polarised): from 14 s (16 atoms, 245 k-points, light settings) to 3.6 min (32 atoms, 245 k-points) on 16 vCPUs, summing to 7.7 min.", "r²SCAN single point, 5 runs (spin-polarised, light settings): from 4 s to 5 s (both of those: 32 atoms, 128 k-points) on one H100 GPU, summing to 21 s.", "r²SCAN relaxation, 4 runs (spin-polarised): from 50 s (16 atoms, 245 k-points, 5 steps) to 7.8 min (32 atoms, 96 k-points, 6 steps) on 16 vCPUs, summing to 12 min.", "r²SCAN single point (16 atoms, 245 k-points, spin-polarised, light settings): 2.2 min on 4 vCPUs (AMD EPYC 9R45).", "r²SCAN single point with band energies, 2 runs (16 atoms, 486 k-points, bands at 160 k-points, spin-polarised): 5 s each on one H100 GPU.", "r²SCAN single point with density of states (16 atoms, 126 k-points, 1,008-point k-mesh for the density of states, spin-polarised): 4 s on one H100 GPU.", "r²SCAN+SOC single point with density of states (16 atoms, 126 k-points, 1,008-point k-mesh for the density of states): 49 s on one H100 GPU.", "Together these used 6.8 vCPU-hours and 83 s of an H100."]}}